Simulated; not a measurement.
{"formula": "Sr2ZnGa3Ge4", "space_group": "P-4m2", "property": "orbital make-up of the electronic states", "method": {"name": "r²SCAN, with Löwdin's projections of the states", "program": "our DFT code", "known_error": "In our tests on 61 crystals, our DFT code and VASP agreed within 0.05 eV on a centre and 1 point on a share nine times in ten, but another choice of orbitals often changes a share by 10 to 60% of itself, and typically moves a centre by 0.1 eV, or by 0.3 for an early metal's d and 0.7 for a metal's p."}, "notes": ["Our DFT code projects the states on free atoms' orbitals, made orthogonal by Löwdin's method, and our own script averages over energy, so counts and shares are approximate.", "A shell's centre is the mean energy of the middle 80% of its filled states, over all its element's atoms, and its marks are the means around their 10% and 90% points. Its count includes its share of the bonds, so a formally empty shell has one too.", "In our tests against measurement (in arXiv:1505.05245 and arXiv:2007.11150), r²SCAN put the d states of Zn and Cd 1.6 to 3.2 eV too high.", "Energies are from the Fermi level, and states are counted down to −17 eV. A shell may have gaps between its marks, so its centre is a mean and needn't be a level. Weight in a distant band can pull a mark far out, and the centre too.", "Densities of states are of both spins, and are converged to about 5%, except beside narrow peaks and in dips. Those at the Fermi level are averaged over about 0.1 eV, so beside a steep edge they take in its tail.", "The rest of the states lies in shells that aren't named, such as most elements' outer s, or in no orbital, as between the atoms. Most metals' empty p shells aren't projected on, so their neighbours' counts and shares take in part of that weight.", "The empty d shell of Sr is projected on for the shares, and not for the counts.", "The d shell of Sr is wide enough to take in part of the neighbours' states, so its weight at the Fermi level can be too high."], "values": {"filled_shells": {"Zn 3d": {"electrons_per_atom": 10.0, "centre_eV": -7.76, "lower_mark_eV": -7.9, "upper_mark_eV": -7.5}, "Ga 4s": {"electrons_per_atom": 1.2, "centre_eV": -6.99, "lower_mark_eV": -11.0, "upper_mark_eV": -2.1}, "Ga 4p": {"electrons_per_atom": 2.2, "centre_eV": -4.43, "lower_mark_eV": -9.9, "upper_mark_eV": -1.2}, "Ge 4s": {"electrons_per_atom": 1.4, "centre_eV": -8.62, "lower_mark_eV": -11.2, "upper_mark_eV": -3.0}, "Ge 4p": {"electrons_per_atom": 3.1, "centre_eV": -3.29, "lower_mark_eV": -7.4, "upper_mark_eV": -0.9}}, "states_at_the_fermi_level_per_eV_per_atom": 0.21, "mean_states_per_eV_per_atom_in_ranges_from_the_fermi_level": {"−1.5 to 0 eV": 0.29, "−0.3 to 0 eV": 0.23, "0 to 0.3 eV": 0.2, "0 to 1.5 eV": 0.37}, "shares_at_the_fermi_level_percent": {"Ge 4p": 42, "Ga 4p": 20, "Sr 4d": 11, "Ga 4s": 10, "Ge 4s": 8, "the rest": 9}, "states_at_the_fermi_level_per_eV_per_atom_of_its_element": {"Sr 4d": 0.11, "Zn 3d": 0.005, "Ga 4s": 0.068, "Ga 4p": 0.14, "Ge 4s": 0.043, "Ge 4p": 0.22}}, "structure": {"cell": {"a": 4.653, "c": 9.897}, "sites": [["Sr", "2g", 0, 0.5, 0.2496], ["Zn", "1a", 0, 0, 0], ["Ga", "1b", 0.5, 0.5, 0], ["Ga", "2g", 0, 0.5, 0.6208], ["Ge", "1c", 0.5, 0.5, 0.5], ["Ge", "1d", 0, 0, 0.5], ["Ge", "2g", 0, 0.5, 0.8745]], "relaxed_in": "r²SCAN", "starting_structure": "a calculated one from the Alexandria database"}, "ground_state": {"method": "r²SCAN", "program": "our DFT code", "energy_above_hull_meV_per_atom": 61, "magnetic_order": "none"}, "notes_on_the_results": {"notes": ["Within 1.5 eV of the Fermi level the density of states, per eV and atom and averaged over about 0.1 eV, is highest (0.54) at +1.15 eV. Within 1.5 eV of the Fermi level it is lowest (0.19) at +0.10 eV."]}, "run_times": {"this_property": ["Our DFT code, r²SCAN single point with density of states, 2 runs (10 atoms, 256 k-points, 1,372-point k-mesh for the density of states): 31 to 33 s each on 16 vCPUs (AMD EPYC).", "Of these, the runs added for the analysis of the shells (methods run: r²SCAN) used 8.3 vCPU-minutes.", "Of these, the runs added for the analysis of the Fermi level (methods run: r²SCAN) used 8.8 vCPU-minutes.", "A calculation may also rest on runs that weren't added for it."]}}